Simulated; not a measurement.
{"formula": "NaLiSi2O5·2H2O", "space_group": "C2/c", "property": "electric field gradients and quadrupole couplings", "method": {"name": "r²SCAN", "program": "dft", "known_error": "In our tests on 74 crystals, 83 quadrupole couplings of various elements lay typically 10% from the measured ones, and within 25% four times in five, though small ones can be far off."}, "notes": ["The gradients are for atoms at rest. Vzz is the tensor's principal value of largest size. A coupling is the size of eQVzz/h, for the isotope's tabulated quadrupole moment Q (Stone, IAEA, INDC(NDS)-0833, 2021). A site's number counts its element's sites in the structure's order.", "Our tests had no ²H. Where water or a CH₃, NH₃ or NH₄ group turns, a measured coupling is an average, and can be far smaller.", "The remaining notes are on the crystal's structure and ground state.", "The gap in r²SCAN is typically 20 to 30% too narrow, by our tests."], "caution": "Some of these results are doubtful; see the notes after them.", "structure": {"cell": {"a": 14.35, "b": 8.283, "c": 5.031, "beta": 97.24}, "sites": [["Na", "4e", 0, 0.6416, 0.25], ["Li", "4e", 0, 0.0079, 0.25], ["H", "8f", 0.0847, 0.3051, 0.2692], ["H", "8f", 0.1566, 0.3967, 0.4733], ["Si", "8f", 0.1862, 0.0977, 0.0606], ["O", "4c", 0.25, 0.25, 0], ["O", "8f", 0.0761, 0.1299, 0.0131], ["O", "8f", 0.0905, 0.3916, 0.4021], ["O", "8f", 0.2199, 0.0498, 0.3754]], "relaxed_in": "r²SCAN", "starting_structure": "a measured one from the Crystallography Open Database"}, "values": {"sites": {"Na": {"Vzz_1e21_V_per_m2": 1.16, "asymmetry": 0.87, "Vzz_axis": "at 90° to its shortest bond (to O)", "isotope": "23Na", "quadrupole_coupling_size_MHz": 2.92, "highest_NQR_line_MHz": 1.64}, "Li": {"Vzz_1e21_V_per_m2": -0.034, "asymmetry": 0.44, "isotope": "7Li", "quadrupole_coupling_size_MHz": 0.033, "highest_NQR_line_MHz": 0.017}, "H1": {"Vzz_1e21_V_per_m2": 3.6, "asymmetry": 0.14, "isotope": "2H", "quadrupole_coupling_size_MHz": 0.248, "highest_NQR_line_MHz": 0.195}, "H2": {"Vzz_1e21_V_per_m2": 3.77, "asymmetry": 0.11, "isotope": "2H", "quadrupole_coupling_size_MHz": 0.261, "highest_NQR_line_MHz": 0.203}, "Si": {"Vzz_1e21_V_per_m2": -3.27, "asymmetry": 0.13}, "O1": {"Vzz_1e21_V_per_m2": 9.61, "asymmetry": 0.06, "isotope": "17O", "quadrupole_coupling_size_MHz": 5.95, "highest_NQR_line_MHz": 1.78}, "O2": {"Vzz_1e21_V_per_m2": 3.94, "asymmetry": 0.33, "isotope": "17O", "quadrupole_coupling_size_MHz": 2.44, "highest_NQR_line_MHz": 0.717}, "O3": {"Vzz_1e21_V_per_m2": -14.0, "asymmetry": 0.83, "isotope": "17O", "quadrupole_coupling_size_MHz": 8.68, "highest_NQR_line_MHz": 2.36}, "O4": {"Vzz_1e21_V_per_m2": 7.63, "asymmetry": 0.58, "isotope": "17O", "quadrupole_coupling_size_MHz": 4.72, "highest_NQR_line_MHz": 1.34}}}, "ground_state": {"method": "r²SCAN", "program": "dft", "energy_above_hull_meV_per_atom": 0, "magnetic_order": "none"}, "notes_on_the_results": {"notes": ["Where the asymmetry is near 1, Vzz's sign and axis say little."]}, "run_times": {"this_property": ["r²SCAN single point with electric field gradients (30 atoms, 144 k-points): 6 s on 16 vCPUs (AMD EPYC)."]}}